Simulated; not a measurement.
{"series": "A metal's adatom takes a ligand from the terrace and desorbs (the metal and its face: Cu on Cu(100); the atoms of that element that it already has: 1; its other ligands, which are O atoms: 0; the atoms of that element on the cell's terrace: 1)", "what_changes": "the element that it takes", "about": "These values are gathered from the members' own records, and the series may have further members that aren't given here. A pair of members is compared in the methods that have both. The methods disagree on it if two put it in opposite orders, each by more than any stated margin, and it's otherwise too close to tell if one is within that margin. Signs are counted likewise. A percentage is null where the mean size is within the margin. Agreement between methods doesn't show that they're right.", "quantities": [{"quantity": "the barrier to the ligand's uptake, from the lowest earlier minimum, in eV", "methods_and_checks": ["Plane-wave PAW DFT on slabs in the DFT code, with no zero-point terms. A learned potential proposed the structures, r²SCAN+rVV10 converged them, and any other method is a single point on those. This sort of step hasn't been checked against measurements. In a related check of 14 measured bonds of H, O, Cl and I atoms to metals, r²SCAN+rVV10 overbound by a mean 12% (28% in the four with a halogen), where RPBE erred by 5%. RPBE has no dispersion term, so can put a state that dispersion binds, as it does a large adsorbed molecule, far too high. The methods' agreement is therefore also counted without it. Each member's path starts from just one arrangement. So a difference of several tenths of an eV, or as much as a barrier itself, may only reflect the side from which the ligand comes, or a missed path."], "members": [{"member": "F", "note": "Its own record lists a doubt. The barrier counts from before a move of 2.5 Å to the path's start, whose own saddle wasn't located.", "r²SCAN+rVV10": 0.25, "rev-vdW-DF2": 0.21, "RPBE": 0.19}, {"member": "Cl", "note": "Its own record lists a doubt. The barrier counts from before a move of 2.7 Å to the path's start, whose own saddle wasn't located. ", "r²SCAN+rVV10": 0.18, "rev-vdW-DF2": 0.16, "RPBE": 0.15}, {"member": "Br", "note": "Its own record lists a doubt. One of its adsorbed product's ligands still sits in a hollow of the terrace. The barrier counts from before a move of 1.0 Å to the path's start, whose own saddle wasn't located. ", "r²SCAN+rVV10": 0.17, "rev-vdW-DF2": 0.15, "RPBE": 0.14}, {"member": "I", "note": "Its own record lists a doubt. One of its adsorbed product's ligands still sits in a hollow of the terrace. The barrier's saddle is that of the approach across the terrace, with the new bond's atoms still 3.9 Å apart.", "r²SCAN+rVV10": 0.22, "rev-vdW-DF2": 0.18, "RPBE": 0.15}], "agreement": {"margin": 0.03, "all methods but RPBE": {"on_each_member's_sign": {"agree": 4, "disagree": 0}, "on_each_pair's_order": {"agree": 2, "disagree": 0, "too_close_to_tell": 4}}, "all methods": {"on_each_member's_sign": {"agree": 4, "disagree": 0}, "on_each_pair's_order": {"agree": 2, "disagree": 0, "too_close_to_tell": 4}}, "rev-vdW-DF2 against r²SCAN+rVV10": {"on_each_member's_sign": {"agree": 4, "disagree": 0}, "on_each_pair's_order": {"agree": 2, "disagree": 0, "too_close_to_tell": 4}, "mean_difference": -0.03, "mean_absolute_difference_as_percent_of_the_mean_size": 14.6, "mean_absolute_difference_in_changes_between_members_as_percent_of_their_mean_size": 28.6}, "RPBE against r²SCAN+rVV10": {"on_each_member's_sign": {"agree": 4, "disagree": 0}, "on_each_pair's_order": {"agree": 2, "disagree": 0, "too_close_to_tell": 4}, "mean_difference": -0.0475, "mean_absolute_difference_as_percent_of_the_mean_size": 23.2, "mean_absolute_difference_in_changes_between_members_as_percent_of_their_mean_size": 53.6}}}, {"quantity": "the reaction energy of the ligand's uptake, to the lowest adsorbed product found, in eV", "methods_and_checks": ["Plane-wave PAW DFT on slabs in the DFT code, with no zero-point terms. A learned potential proposed the structures, r²SCAN+rVV10 converged them, and any other method is a single point on those. This sort of step hasn't been checked against measurements. In a related check of 14 measured bonds of H, O, Cl and I atoms to metals, r²SCAN+rVV10 overbound by a mean 12% (28% in the four with a halogen), where RPBE erred by 5%. RPBE has no dispersion term, so can put a state that dispersion binds, as it does a large adsorbed molecule, far too high. The methods' agreement is therefore also counted without it."], "members": [{"member": "F", "note": "Its own record lists a doubt.", "r²SCAN+rVV10": -0.12, "rev-vdW-DF2": -0.18, "RPBE": -0.26}, {"member": "Cl", "note": "Its own record lists a doubt.", "r²SCAN+rVV10": 0.05, "rev-vdW-DF2": -0.02, "RPBE": -0.14}, {"member": "Br", "note": "Its own record lists a doubt. One of its adsorbed product's ligands still sits in a hollow of the terrace.", "r²SCAN+rVV10": 0.09, "rev-vdW-DF2": 0.09, "RPBE": 0.1}, {"member": "I", "note": "Its own record lists a doubt. One of its adsorbed product's ligands still sits in a hollow of the terrace.", "r²SCAN+rVV10": 0.07, "rev-vdW-DF2": 0.07, "RPBE": 0.08}], "agreement": {"margin": 0.03, "all methods but RPBE": {"on_each_member's_sign": {"agree": 3, "disagree": 0, "too_close_to_tell": 1}, "on_each_pair's_order": {"agree": 4, "disagree": 0, "too_close_to_tell": 2}}, "all methods": {"on_each_member's_sign": {"agree": 3, "disagree": 1}, "on_each_pair's_order": {"agree": 4, "disagree": 0, "too_close_to_tell": 2}}, "rev-vdW-DF2 against r²SCAN+rVV10": {"on_each_member's_sign": {"agree": 3, "disagree": 0, "too_close_to_tell": 1}, "on_each_pair's_order": {"agree": 4, "disagree": 0, "too_close_to_tell": 2}, "mean_difference": -0.0325, "mean_absolute_difference_as_percent_of_the_mean_size": 39.4, "mean_absolute_difference_in_changes_between_members_as_percent_of_their_mean_size": 41.5}, "RPBE against r²SCAN+rVV10": {"on_each_member's_sign": {"agree": 3, "disagree": 1}, "on_each_pair's_order": {"agree": 4, "disagree": 0, "too_close_to_tell": 2}, "mean_difference": -0.0775, "mean_absolute_difference_as_percent_of_the_mean_size": 106.1, "mean_absolute_difference_in_changes_between_members_as_percent_of_their_mean_size": 115.4}}}, {"quantity": "the desorption energy of the lowest adsorbed product found, in eV", "methods_and_checks": ["Plane-wave PAW DFT on slabs in the DFT code, with no zero-point terms. A learned potential proposed the structures, r²SCAN+rVV10 converged them, and any other method is a single point on those. This sort of step hasn't been checked against measurements. In a related check of 14 measured bonds of H, O, Cl and I atoms to metals, r²SCAN+rVV10 overbound by a mean 12% (28% in the four with a halogen), where RPBE erred by 5%. RPBE has no dispersion term, so can put a state that dispersion binds, as it does a large adsorbed molecule, far too high. The methods' agreement is therefore also counted without it."], "members": [{"member": "F", "note": "Its own record lists a doubt.", "r²SCAN+rVV10": 3.46, "rev-vdW-DF2": 3.01, "RPBE": 2.19}, {"member": "Cl", "note": "Its own record lists a doubt.", "r²SCAN+rVV10": 3.79, "rev-vdW-DF2": 3.25, "RPBE": 2.21}, {"member": "Br", "note": "Its own record lists a doubt. One of its adsorbed product's ligands still sits in a hollow of the terrace.", "r²SCAN+rVV10": 3.96, "rev-vdW-DF2": 3.29, "RPBE": 2.03}, {"member": "I", "note": "Its own record lists a doubt. One of its adsorbed product's ligands still sits in a hollow of the terrace.", "r²SCAN+rVV10": 4.43, "rev-vdW-DF2": 3.7, "RPBE": 2.3}], "agreement": {"margin": 0.03, "all methods but RPBE": {"on_each_member's_sign": {"agree": 4, "disagree": 0}, "on_each_pair's_order": {"agree": 6, "disagree": 0}}, "all methods": {"on_each_member's_sign": {"agree": 4, "disagree": 0}, "on_each_pair's_order": {"agree": 3, "disagree": 2, "too_close_to_tell": 1}}, "rev-vdW-DF2 against r²SCAN+rVV10": {"on_each_member's_sign": {"agree": 4, "disagree": 0}, "on_each_pair's_order": {"agree": 6, "disagree": 0}, "mean_difference": -0.597, "mean_absolute_difference_as_percent_of_the_mean_size": 15.3, "mean_absolute_difference_in_changes_between_members_as_percent_of_their_mean_size": 31.5}, "RPBE against r²SCAN+rVV10": {"on_each_member's_sign": {"agree": 4, "disagree": 0}, "on_each_pair's_order": {"agree": 3, "disagree": 2, "too_close_to_tell": 1}, "mean_difference": -1.73, "mean_absolute_difference_as_percent_of_the_mean_size": 44.2, "mean_absolute_difference_in_changes_between_members_as_percent_of_their_mean_size": 95.1}}}, {"quantity": "the reaction energy, to the product in the gas, in eV", "methods_and_checks": ["Plane-wave PAW DFT on slabs in the DFT code, with no zero-point terms. A learned potential proposed the structures, r²SCAN+rVV10 converged them, and any other method is a single point on those. This sort of step hasn't been checked against measurements. In a related check of 14 measured bonds of H, O, Cl and I atoms to metals, r²SCAN+rVV10 overbound by a mean 12% (28% in the four with a halogen), where RPBE erred by 5%. RPBE has no dispersion term, so can put a state that dispersion binds, as it does a large adsorbed molecule, far too high. The methods' agreement is therefore also counted without it."], "members": [{"member": "F", "note": "Its own record lists a doubt.", "r²SCAN+rVV10": 3.34, "rev-vdW-DF2": 2.84, "RPBE": 1.93}, {"member": "Cl", "note": "Its own record lists a doubt.", "r²SCAN+rVV10": 3.84, "rev-vdW-DF2": 3.22, "RPBE": 2.06}, {"member": "Br", "note": "Its own record lists a doubt. One of its adsorbed product's ligands still sits in a hollow of the terrace.", "r²SCAN+rVV10": 4.04, "rev-vdW-DF2": 3.38, "RPBE": 2.13}, {"member": "I", "note": "Its own record lists a doubt. One of its adsorbed product's ligands still sits in a hollow of the terrace.", "r²SCAN+rVV10": 4.5, "rev-vdW-DF2": 3.77, "RPBE": 2.39}], "agreement": {"margin": 0.03, "all methods but RPBE": {"on_each_member's_sign": {"agree": 4, "disagree": 0}, "on_each_pair's_order": {"agree": 6, "disagree": 0}}, "all methods": {"on_each_member's_sign": {"agree": 4, "disagree": 0}, "on_each_pair's_order": {"agree": 6, "disagree": 0}}, "rev-vdW-DF2 against r²SCAN+rVV10": {"on_each_member's_sign": {"agree": 4, "disagree": 0}, "on_each_pair's_order": {"agree": 6, "disagree": 0}, "mean_difference": -0.627, "mean_absolute_difference_as_percent_of_the_mean_size": 16.0, "mean_absolute_difference_in_changes_between_members_as_percent_of_their_mean_size": 19.8}, "RPBE against r²SCAN+rVV10": {"on_each_member's_sign": {"agree": 4, "disagree": 0}, "on_each_pair's_order": {"agree": 6, "disagree": 0}, "mean_difference": -1.8, "mean_absolute_difference_as_percent_of_the_mean_size": 45.9, "mean_absolute_difference_in_changes_between_members_as_percent_of_their_mean_size": 60.6}}}]}